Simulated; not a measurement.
{"formula": "Zn2Ni9O13", "space_group": "C2/m", "property": "orbital make-up of the electronic states", "method": {"name": "r²SCAN+U (U = 2.4 eV on Ni), with Löwdin's projections of the states", "program": "our DFT code", "known_error": "In our tests on eleven compounds of Cr to Ni, VASP's U, which acts on other orbitals than our DFT code's, gave the d states 1 to 9 points more of the valence edge, in one made the lowest empty state another band's, and moved the d states' centre up by up to 0.4 eV and the anion's p down by up to 0.6 in the five where those were compared, while another choice of orbitals often changes a share by 10 to 60% of itself."}, "notes": ["Our DFT code projects the states on free atoms' orbitals, made orthogonal by Löwdin's method, and our own script averages over energy, so counts and shares are approximate.", "A shell's centre is the mean energy of the middle 80% of its filled states, over all its element's atoms, and its marks are the means around their 10% and 90% points. Its count includes its share of the bonds, so a formally empty shell has one too.", "What a shell has below the lowest energy that is counted, as in the 2s bands of N, O and F, is left out, so its count can be short.", "In our tests against measurement (in arXiv:1505.05245 and arXiv:2007.11150), r²SCAN put the d states of Zn and Cd 1.6 to 3.2 eV too high.", "Energies are from the Fermi level, and states are counted down to −12 eV, or −17 for Zn 3d. A shell may have gaps between its marks, so its centre is a mean and needn't be a level. Weight in a distant band can pull a mark far out, and the centre too.", "The U lowers the filled states of the shell that it acts on and raises the empty ones, so these figures depend on its size.", "Densities of states are of both spins, and are converged to about 5%, except beside narrow peaks and in dips. Those at the Fermi level are averaged over about 0.1 eV, so beside a steep edge they take in its tail.", "The rest of the states lies in shells that aren't named, such as most elements' outer s, or in no orbital, as between the atoms. Most metals' empty p shells aren't projected on, so their neighbours' counts and shares take in part of that weight.", "The remaining notes are on the crystal's structure and ground state.", "r²SCAN+U can choose the wrong magnetic order, or give one to a crystal that really has none."], "caution": "The crystal's structure or ground state is in some doubt; see the notes after the results.", "values": {"filled_shells": {"Zn 3d": {"electrons_per_atom": 9.9, "centre_eV": -5.11, "lower_mark_eV": -6.1, "upper_mark_eV": -3.3}, "Ni 3d": {"electrons_per_atom": 8.2, "centre_eV": -3.15, "lower_mark_eV": -5.9, "upper_mark_eV": -1.2}, "O 2p": {"electrons_per_atom": 5.1, "centre_eV": -3.52, "lower_mark_eV": -6.4, "upper_mark_eV": -0.8}}, "states_at_the_fermi_level_per_eV_per_atom": 0.18, "mean_states_per_eV_per_atom_in_ranges_from_the_fermi_level": {"−1.5 to 0 eV": 0.73, "−0.3 to 0 eV": 0.35, "0 to 0.3 eV": 0.12, "0 to 1.5 eV": 0.11}, "shares_at_the_fermi_level_percent": {"O 2p": 66, "Ni 3d": 26, "Zn 3d": 5, "the rest": 3}, "states_at_the_fermi_level_per_eV_per_atom_of_its_element": {"Zn 3d": 0.12, "Ni 3d": 0.12, "O 2p": 0.22}}, "structure": {"cell": {"a": 9.662, "b": 2.872, "c": 16.217, "beta": 98.6}, "sites": [["Zn", "4i", 0.2821, 0, 0.2683], ["Ni", "2a", 0, 0, 0], ["Ni", "4i", 0.1472, 0, 0.5401], ["Ni", "4i", 0.2519, 0, 0.9181], ["Ni", "4i", 0.4382, 0, 0.6251], ["Ni", "4i", 0.4965, 0, 0.8352], ["O", "2d", 0, 0.5, 0.5], ["O", "4i", 0.0879, 0, 0.6442], ["O", "4i", 0.1085, 0, 0.107], ["O", "4i", 0.1299, 0, 0.8086], ["O", "4i", 0.2063, 0, 0.4322], ["O", "4i", 0.3633, 0, 0.7304], ["O", "4i", 0.3758, 0, 0.0376]], "relaxed_in": "r²SCAN+U (U = 2.4 eV on Ni)", "starting_structure": "a calculated one from the Materials Project"}, "ground_state": {"method": "r²SCAN+U", "program": "our DFT code", "energy_above_hull_meV_per_atom": 91, "magnetic_order": "ferrimagnetic", "kind_of_order_is_decided_in_this_method": false}, "notes_on_the_results": {"notes": ["Within 1.5 eV of the Fermi level the density of states, per eV and atom and averaged over about 0.1 eV, is highest (1.13) at the lower end of that range. Within 1.5 eV of the Fermi level it is lowest (0.000) at the upper end of that range.", "The remaining notes are on the crystal's structure and ground state.", "The magnetic order is undecided, since the runs disagree on how the lowest states rank.", "In its magnetic order, a distortion shifts atoms by up to 0.01 Å, which is averaged out in the structure that is given.", "The electrons with a U may settle in several states, and this is the lowest that a search found in this cell.", "The crystal comes out as a metal with its U, which suits insulators: a U favours moments, and an order of charges or orbitals that would open a gap can be missed."]}, "run_times": {"this_property": ["Our DFT code, r²SCAN+U single point with density of states (24 atoms, 507 k-points, 2,304-point k-mesh for the density of states, spin-polarised): 14 min on 16 vCPUs (AMD EPYC)."]}}